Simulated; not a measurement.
{"formula": "Y3TaRu4", "space_group": "P4/mmm", "property": "plasma frequency and Fermi velocity", "method": {"name": "r²SCAN", "program": "The DFT code and BoltzTraP2 26.3.1", "known_error": "In our tests on 28 metals, its plasma frequencies missed the measured ones by 13% in the median and were mostly too high, most of all in the magnets Fe and FeSn, at 1.7 and 2.6 times the measured."}, "notes": ["BoltzTraP2 interpolated the bands from 360 irreducible k-points. The sums over the Fermi surface are at 300 K, without spin–orbit coupling. The plasma frequency is Drude's, unscreened. All electrons are taken to have one mean free path λ, which isn't calculated. Correlations that make electrons heavier are left out."], "structure": {"cell": {"a": 3.293, "c": 13.611}, "sites": [["Y", "1a", 0, 0, 0], ["Y", "2g", 0, 0, 0.2521], ["Ta", "1b", 0, 0, 0.5], ["Ru", "2h", 0.5, 0.5, 0.1289], ["Ru", "2h", 0.5, 0.5, 0.3929]], "relaxed_in": "r²SCAN", "starting_structure": "a calculated one from the Alexandria database"}, "values": {"plasma_frequency_eV": 5.02, "rms_fermi_velocity_1e5_m_per_s": 7.23, "resistivity_times_mean_free_path_1e-16_ohm_m2": 14.3, "lowest_plasma_frequency_eV": 4.13, "highest_plasma_frequency_eV": 5.41, "resistivity_times_mean_free_path_along_best_axis_1e-16_ohm_m2": 12.4, "resistivity_times_mean_free_path_along_worst_axis_1e-16_ohm_m2": 20.5}, "ground_state": {"method": "r²SCAN", "program": "dft", "energy_above_hull_meV_per_atom": 18, "magnetic_order": "none"}, "notes_on_the_results": {"notes": ["The plasma frequency is 5.41 eV in the ab plane and 4.13 along c, with a root mean square of 5.02. On their own k-mesh, these sums have 0.34 states per eV and atom at the Fermi level.", "The resistivity times λ is 12.4 × 10⁻¹⁶ Ω m² in the ab plane and 20.5 along c, with a harmonic mean of 14.3."]}, "run_times": {"this_property": ["r²SCAN single point with band energies, 2 runs (8 atoms, 288 k-points): 13 s (bands at 63 k-points) and 17 s (bands at 144 k-points) on 4 vCPUs (AMD EPYC).", "r²SCAN single point with band energies, 3 runs (8 atoms, 288 k-points): from 9 s (bands at 360 k-points) to 14 s (bands at 320 k-points) on 16 vCPUs (AMD EPYC), summing to 35 s.", "BoltzTraP2, band interpolation and Boltzmann transport, 3 runs (8 atoms, 7 bands): from 8 s (63 irreducible k-points) to 9 s (360 irreducible k-points) on 4 vCPUs (Intel Xeon), summing to 25 s.", "Together these used 13 vCPU-minutes."]}}